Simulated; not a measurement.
{"formula": "Mg14CoNi", "space_group": "Amm2", "property": "plasma frequency and Fermi velocity", "method": {"name": "r²SCAN", "program": "The DFT code and BoltzTraP2 26.3.1", "known_error": "In our tests on 28 metals, its plasma frequencies missed the measured ones by 13% in the median and were mostly too high, most of all in the magnets Fe and FeSn, at 1.7 and 2.6 times the measured."}, "notes": ["BoltzTraP2 interpolated the bands from 2008 irreducible k-points. The sums over the Fermi surface are at 300 K, without spin–orbit coupling. The plasma frequency is Drude's, unscreened. All electrons are taken to have one mean free path λ, which isn't calculated. Correlations that make electrons heavier are left out.", "These are the figures of the magnetic order that is given, and can change much with that order.", "The remaining notes are on the crystal's structure and ground state.", "r²SCAN puts the magnetic metals Cr, Fe and Co too low in energy beside many of their compounds, so one that has been made can seem unstable, most of all where that element is among its competing phases.", "r²SCAN can give a metal moments that are too large, or that the real one lacks, and can choose the wrong order."], "caution": "The crystal's structure or ground state is in some doubt; see the notes after the results.", "structure": {"cell": {"a": 9.55, "b": 7.019, "c": 9.593}, "sites": [["Mg", "2a", 0, 0, 0], ["Mg", "2a", 0, 0, 0.4869], ["Mg", "4c", 0.2431, 0, 0.2446], ["Mg", "4c", 0.2637, 0, 0.7355], ["Mg", "4d", 0, 0.2345, 0.7436], ["Mg", "4e", 0.5, 0.2645, 0.7358], ["Mg", "8f", 0.2868, 0.2417, 0.9885], ["Co", "2b", 0.5, 0, 0.4897], ["Ni", "2b", 0.5, 0, -0.0328]], "relaxed_in": "r²SCAN", "starting_structure": "a calculated one from the Alexandria database"}, "values": {"plasma_frequency_eV": 4.92, "rms_fermi_velocity_1e5_m_per_s": 7.57, "resistivity_times_mean_free_path_1e-16_ohm_m2": 16.8, "lowest_plasma_frequency_eV": 4.64, "highest_plasma_frequency_eV": 5.12, "resistivity_times_mean_free_path_along_best_axis_1e-16_ohm_m2": 15.8, "resistivity_times_mean_free_path_along_worst_axis_1e-16_ohm_m2": 17.7, "spin_polarisation_of_current_percent": 30}, "ground_state": {"method": "r²SCAN", "program": "dft", "energy_above_hull_meV_per_atom": 91, "magnetic_order": "ferromagnetic"}, "notes_on_the_results": {"notes": ["The plasma frequency is 5.12 eV along a, 4.99 along c and 4.64 along b, with a root mean square of 4.92.", "The resistivity times λ is 15.8 × 10⁻¹⁶ Ω m² along a, 16.9 along c and 17.7 along b, with a harmonic mean of 16.8.", "The mean plasma frequency is 3.97 eV for the majority spin and 2.90 eV for the minority spin, which add in squares. In these sums the two spins have 0.16 and 0.16 states per eV and atom, with root-mean-square velocities of 8.61 and 6.34 × 10⁵ m/s. With one relaxation time, the current's spin polarisation is 30%, in favour of the majority spin.", "The remaining notes are on the crystal's structure and ground state.", "The crystal's relaxation moved far from the starting structure.", "Learned potentials relaxed some other structures of this formula and put them higher, and DFT didn't calculate them, so one may still be lower."]}, "run_times": {"this_property": ["r²SCAN single point with band energies, 10 runs (16 atoms, 768 k-points, spin-polarised): from 75 s (bands at 320 k-points) to 5.8 min (bands at 669 k-points) on 16 vCPUs, summing to 35 min.", "BoltzTraP2, band interpolation and Boltzmann transport, 4 runs (16 atoms): from 11 s (21 bands, 52 irreducible k-points) to 46 s (22 bands, 2,008 irreducible k-points) on 4 vCPUs (AMD EPYC), summing to 92 s.", "Together these used 9.4 vCPU-hours."]}}